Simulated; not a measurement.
{"step": "PF2O* → PF2* + O*", "face": "Mo(110)", "about": "Part of a network of reactions for the thermal atomic layer deposition of Mo on itself. The slab was cut from the crystal at rev-vdW-DF2's lattice (a = 3.149 Å), and is 6.7 Å thick, with its lowest 50% of atoms held. In rev-vdW-DF2's tests of this slab with Cl, CO and an adatom, a finer k-mesh than the energies' moved an energy of adsorption by up to 0.03 eV (1.5%), a wider cell (where the site was the same) by 0.02 eV (0.8%), and more held layers by 0.02 eV (0.9%), where the percentages are of those energies' mean size. ", "method": "Plane-wave PAW DFT in our DFT code. rev-vdW-DF2 made the structures and vibrations, from starts that learned potentials proposed, and r²SCAN+rVV10, optB88-vdW and RPBE are single points on those structures. optB88-vdW is close kin to rev-vdW-DF2, so their agreement shows little, and RPBE has no dispersion, so it binds large fragments too weakly. A star marks what is adsorbed. Each fragment is alone in its cell on a clean face, where a film that grows is crowded and rough. Energies are electronic, with no zero-point energy unless they say so. The slab is Mo64, with its lowest 32 atoms held, in a cell of 1.12 nm² by 22.5 Å, with a dipole correction. Its k-mesh is 2×2 shifted for structures and 3×3 for energies, which are extrapolated from a Gaussian smearing of 0.2 eV. Each energy had a search for lower electronic states. rev-vdW-DF2's also tested for a magnet, and the other methods have spin only where it found one. Wavenumbers are with the slab held still, so by the reduced mass the stretch of a bond to one of its atoms is too low, by up to about half where that atom is much the lighter. Reactants and products are each at their lowest found, and apart, from runs that aren't among those timed here. Atoms count as bonded within 1.22 times the sum of their covalent radii plus 0.1 Å, and hollows of different stacking aren't told apart.", "search": "The learned potential PET-MAD began 18 scans and 40 guesses with the bonds half made, and refined the lowest, which it also tried at 24 other places. Another learned potential climbed from 32 copies of the lowest tops. DFT tried 4 of the lowest paths, and a lower one may exist. Moves between sites and conformers are taken to be faster than the step. One calculator jumped between all these structures, which is the likely cause of any warning on its trajectory's energy.", "known_errors": ["Against 15 barriers of small molecules on Ru, Rh, Ir and NiAl, derived from measurements (three are those of functionals that match molecular beams, one of them RPBE), the mean absolute error was 0.41 eV (46% of the mean size) in rev-vdW-DF2, 0.50 (55%) in r²SCAN+rVV10, 0.35 (39%) in optB88-vdW and 0.16 (18%) in RPBE. On average rev-vdW-DF2 put the 7 from the gas 0.56 eV (77%) too low, the 5 splittings on the surface 0.29 eV (31%) too low and the 3 recombinations 0.28 eV (22%) too high. In rev-vdW-DF2, 29 differences between them of over 0.2 eV (0.87 on average) were 58% off, and 86% had the right sign. So rev-vdW-DF2 missed our pass mark (0.2 eV and 25%, with differences under 50% off and 85% right in sign). RPBE met it. Trends between faces are barely tested. No measured case had a halogen, a precursor or a large ligand, or was on Mo or a silicide.", "A random 162 steps were searched again on PET-MAD alone, about three times as hard and from another seed. In rev-vdW-DF2 its top was over 0.1 eV lower (about 14% of a typical barrier) in 24, and that much higher in 11. Only 10 of the lower ones were converged saddles that lead to the products, and those were at most 0.5 eV lower.", "As a test of the program alone, VASP made r²SCAN+rVV10 single points on the same structures for 1099 steps of smaller fragments without spin. Its barriers differed from our DFT code's by a mean 0.004 eV (0.6% of their mean size), and by at most 0.03."], "outcome": "The top is a saddle that was converged on DFT's forces, with a negative curvature along its mode. DFT relaxations from its two sides gave the structures before and after it. Those could stop at 0.05 eV/Å, so either may be a shelf and no true minimum.", "top_above_the_reactants_eV": {"rev-vdW-DF2": 0.52, "r²SCAN+rVV10": 0.61, "optB88-vdW": 0.55, "RPBE": 0.62, "range": "0.10 eV, 17% of their mean size (0.09 eV without RPBE)"}, "reaction_energy_eV": {"rev-vdW-DF2": -0.83, "r²SCAN+rVV10": -0.84, "optB88-vdW": -0.81, "RPBE": -0.83, "range": "0.03 eV, 4% of their mean size (0.03 eV without RPBE)", "signs": "agree"}, "rates": {"about": "By transition-state theory, at kT/h over the highest in free energy of the top and the two sides, with no tunnelling, diffusion or count of equivalent paths. Where two fragments meet, a constant is per site, and is to be multiplied by both coverages. The adsorbate's atoms vibrate harmonically on a rigid slab, with imaginary modes and those under 50 cm⁻¹ raised to that, which understates the entropy of what is loosely bound.", "°C": [200, 300, 400], "forward": {"rev-vdW-DF2_zero_point_change_to_the_top_eV": -0.05, "rev-vdW-DF2_prefactor_over_the_top_at_300_°C_per_s": "8.4e+12", "log10_rate_constant_per_s": {"rev-vdW-DF2": [7.8, 8.8, 9.4], "r²SCAN+rVV10": [6.9, 8.0, 8.8], "optB88-vdW": [7.6, 8.6, 9.3], "RPBE": [6.7, 7.9, 8.7], "range": [1.1, 0.9, 0.7], "range_without_RPBE": [0.9, 0.8, 0.6]}}, "backward": {"rev-vdW-DF2_zero_point_change_to_the_top_eV": -0.01, "rev-vdW-DF2_prefactor_over_the_top_at_300_°C_per_s": "4.6e+12", "log10_rate_constant_per_s": {"rev-vdW-DF2": [-1.7, 0.8, 2.6], "r²SCAN+rVV10": [-2.7, 0.0, 1.9], "optB88-vdW": [-1.7, 0.8, 2.6], "RPBE": [-2.7, 0.0, 1.9], "range": [1.0, 0.8, 0.7], "range_without_RPBE": [1.0, 0.8, 0.7]}}}, "in_rev-vdW-DF2": {"apart": {"PF2O*": "O to 2 Mo; P to 3 Mo", "PF2*": "P to 4 Mo", "O*": "O to 3 Mo"}, "along_the_path": {"before": {"eV_against_the_top_on_the_structures_mesh": -0.37, "parting_O1–P2_Å": 1.64, "bonded": "O to 3 Mo; P to 3 Mo"}, "top": {"eV_against_the_top_on_the_structures_mesh": 0.0, "parting_O1–P2_Å": 2.13, "bonded": "O to 3 Mo; P to 3 Mo"}, "after": {"eV_against_the_top_on_the_structures_mesh": -1.15, "parting_O1–P2_Å": 4.06, "bonded": "O to 3 Mo; P to 3 Mo"}}, "at_the_top": {"bonds_to_the_slab_Å": {"O1–Mo(s)": [2.05, 2.15, 2.15], "P2–Mo(s)": [2.26, 2.87, 2.87]}, "own_bonds_Å": {"O1–P2": 2.13, "P2–F3": 1.6, "P2–F4": 1.6}, "bader_charge_e": -1.24, "bader_charges_e": {"O1": -1.1, "P2": 1.46, "F3": -0.8, "F4": -0.8}, "work_function_eV": {"clean": 4.84, "with_it": 5.02}, "d_band_centre_of_the_bonded_atoms_when_clean_eV": -0.21, "largest_move_of_a_slab_atom_Å": 0.16, "wavenumbers_cm-1": "231i 53 113 132 162 222 305 309 402 468 749 793", "structure_Å": "O1 0.00 0.00 1.32; P2 1.63 -1.15 2.07; F3 0.66 -1.89 3.10; F4 2.00 0.01 3.11; Mo(s) -0.33 -1.70 0.05; Mo(s) -1.31 0.93 0.05; Mo(s) 1.50 0.88 0.05; Mo(s) 2.51 -1.77 0.08"}}, "run_times": ["a search for a fragment's poses with the learned potential PET-MAD (68 atoms): 321 s on 16 vCPUs (AMD EPYC).", "a search for a step's saddles with the learned potential PET-MAD (68 atoms): 637 s on 16 vCPUs (AMD EPYC).", "rev-vdW-DF2 search for a saddle and its ends in our DFT code, with the learned potential PET-MAD choosing the steps, 2 runs (68 atoms): 552 to 766 s each on 16 vCPUs (AMD EPYC).", "rev-vdW-DF2 relaxation of a slab in our DFT code (64 atoms): 29 s on 16 vCPUs (AMD EPYC).", "rev-vdW-DF2 single point on a slab in our DFT code, with a search for lower electronic states, 3 runs (64 to 68 atoms): 19 to 445 s each on 16 vCPUs (AMD EPYC).", "r²SCAN+rVV10 single point on a slab in our DFT code, with a search for lower electronic states, 2 runs (64 to 68 atoms): 123 to 240 s each on 16 vCPUs (AMD EPYC).", "optB88-vdW single point on a slab in our DFT code, with a search for lower electronic states, 2 runs (64 to 68 atoms): 37 to 56 s each on 16 vCPUs (AMD EPYC).", "RPBE single point on a slab in our DFT code, with a search for lower electronic states, 2 runs (64 to 68 atoms): 32 to 67 s each on 16 vCPUs (AMD EPYC).", "searches for saddles and their ends with a learned potential, and not DFT (68 atoms): 14 s on one shared H100.", "rev-vdW-DF2 force constants of an adsorbate by finite differences in our DFT code (68 atoms): 503 s on 16 vCPUs (AMD EPYC)."]}